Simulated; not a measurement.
{"property": "binding of a point defect to a dislocation", "host": "GaP", "host_structure": "zinc-blende", "dislocation": "30° Shockley partial", "burgers_vector": "1/6⟨112⟩, 2.23 Å long", "line": "⟨110⟩", "glide_plane": "{111}", "core": "Ga core", "form": "glide set, with its core atoms paired along the line", "defect": "interstitial Cu", "series": ["Interstitials at the 30° Shockley partial (Ga core) in GaP, by defect", "Interstitial Cu at the dislocations of GaP, by dislocation"], "definition": "The defect's energy in the perfect crystal less that at its best place found at the core, each over the same cell without it, so that a positive value means attraction. The defect is defined by the atoms added and removed, and may take any shape. The main value has the Fermi level at the middle of each method's own gap, and on each side the charge that HSE06 makes stable there, among those found. The cores' own bands keep their filling.", "cell": "A periodic cell of 576 atoms, 15.4 Å long along the line, has two straight dislocations of opposite sign, joined by a ribbon of intrinsic stacking fault. Each lies 19 Å from the nearest other, and the cell was strained to cancel its mean stress, except along the line. The two cores are chemically unlike, and can carry opposite charges, which shifts each one's electrostatic potential. One dislocation takes the defect.", "method": "Plane-wave PAW DFT in our DFT code, at 0 K, with no vibrations or spin–orbit coupling. Every run has a cutoff of 330 eV (the middle of its fade, and below the program's default for many elements) and Gaussian smearing of 0.01 eV. r²SCAN relaxed the structures, at its own lattice. The values in HSE06 and a dielectric-dependent r²SCAN hybrid (10.7% exact exchange, which is 1/ε∞ in r²SCAN) are single points on those. Each supercell's energy follows our DFT code's search for lower electronic states, magnetic ones included. The reference is a perfect supercell of 576 atoms with the same length along the line. Forces are under 0.02 eV/Å, at the k-point (¼, ¼, ¼). Charged cells have Kumagai and Oba's correction, with r²SCAN's static permittivity (a mean of 11.4), and the two cells are aligned by the potential at the atoms farthest from the cores. A charge counts only where our own test finds its carriers bound to the defect, and not spread through the cell or along a core. A carrier that only a hybrid's own relaxation would trap is missed.", "search": "At the core the learned potential PET-MAD made 96 relaxations, from unlike hollows and other places and from random leaps. At each charge of the main search another learned potential relaxed 76 starts. In 168 more in all, the interstitial had changed places with a near atom. DFT relaxed 29 structures: the lowest of those, and at other charges its own lowest and some with a bond opened. The perfect crystal was searched likewise, with 14 in DFT.", "known_errors": "This kind of calculation missed its small check against measurements. In Si, r²SCAN binds neutral O 44% and neutral B 90% more strongly than measured, and neutral Au 53% more weakly, though measurements average over sites. A weaker check of sites, mostly against images of nitride alloys, passed with 9 of 10: in eight cases in GaN, AlN and diamond (four from one experiment) r²SCAN puts the solute on the observed side of the core, as its size alone would, and in GaN it picks the dislocation that gathers more Al, but not the one that gathers more Mg. Binding energies in other hosts, and the charge levels, are unchecked. In 15 repeats, a cell with 1.8 times the atoms changed r²SCAN's binding by 0.025 eV (3%) on average, and by up to 0.08 eV (20%) for a charged dopant in GaAs. In 5, a longer line changed it by 0.016 eV (1%) on average. In 29 random cases, two searches from different seeds, one twice as wide and neither with exchanges of atoms, gave main values within 0.05 eV in 25. For a vacancy and an interstitial in SiC they differed by 0.6 and 0.7 eV (19 and 66%). In 6 cases the energy at some charge differed by over 0.1 eV, so the other charges and the levels are less sure. On 67 bindings in 14 semiconductors, r²SCAN in VASP differed by 0.024 eV (2%) on average, and at most by 0.18 eV (43%), for Cu in InP. That leaves out five in which VASP ended in another spin state, and those in which it gave no value. In 58 tests of r²SCAN, PBEsol and RPBE on small cells, these settings gave forces within 0.5% of those at 600 eV with the default cores.", "doubts": ["A charged defect's binding here includes the electrostatic potential of a charged line, which depends on the distance to the other core, and in a real crystal on its screening."], "charge": {"at_the_core": 1, "in_the_perfect_crystal": 1}, "binding_energy_eV": {"r²SCAN": 0.7, "HSE06": 0.76, "dielectric-dependent r²SCAN hybrid": 0.72}, "agreement": "All find attraction. They span 0.06 eV, or 8% of their mean size.", "by_charge": {"+3": {"r²SCAN at the core": "3 P + 3 Ga at 2.38–2.87 Å, 0.0 μB, but not stable while the clean core is neutral, so the core itself may hold these carriers", "r²SCAN in the perfect crystal": "leaves holes in a band"}, "+2": {"r²SCAN at the core": "3 P + 3 Ga at 2.38–2.95 Å, 1.0 μB, but not stable while the clean core is neutral, so the core itself may hold these carriers", "r²SCAN in the perfect crystal": "not calculated"}, "+1": {"r²SCAN at the core": "2 P + 2 Ga at 2.36–2.84 Å, 0.0 μB", "r²SCAN in the perfect crystal": "4 P + 6 Ga at 2.39–2.79 Å, 0.0 μB", "binding_eV": {"r²SCAN": 0.7, "HSE06": 0.76}}, "0": {"r²SCAN at the core": "4 P + 1 Ga at 2.28–2.50 Å, 1.0 μB, and metastable, as freeing carriers to a band gains 0.20 eV", "r²SCAN in the perfect crystal": "4 P + 6 Ga at 2.39–2.79 Å, 1.0 μB"}, "−1": {"r²SCAN at the core": "4 P + 1 Ga at 2.28–2.56 Å, 0.0 μB", "r²SCAN in the perfect crystal": "3 P + 1 Ga at 2.17–2.33 Å, 0.0 μB", "binding_eV": {"r²SCAN": 1.33, "HSE06": 1.37}}, "−3": {"r²SCAN at the core": "changes the other dislocation's bonds, probably by passing carriers to it", "r²SCAN in the perfect crystal": "leaves electrons in a band"}}, "charge_levels": {"about": "Transitions between the charges that count, in eV above the perfect crystal's valence edge, so with no shallow, hydrogen-like ones. HSE06 has only the charges that r²SCAN makes stable in or near its gap, at the core or in the crystal. The core's are given only within the window in which the clean core stays neutral, as judged by the clean array's bands and by opening a bond to trap two carriers.", "r²SCAN": {"crystal's_gap": 1.85, "in_the_perfect_crystal": {"+1/0": 1.69, "0/−1": 1.7}, "window": [0.42, 1.47], "at_the_core": {"+1/−1": 1.38}, "binding_eV_with_the_Fermi_level_at_the_window's_ends": [0.7, 0.88]}, "HSE06": {"crystal's_gap": 2.23, "in_the_perfect_crystal": {"+1/−1": 2.07}, "window": [0.71, 1.96], "at_the_core": {"+1/−1": 1.76}, "binding_eV_with_the_Fermi_level_at_the_window's_ends": [0.76, 1.15]}}, "by_place": {"about": "r²SCAN's binding at each unlike place that it relaxed, with the charge +1 there and in the perfect crystal.", "columns": ["x from the core's middle (Å)", "y", "the clean site's volume (% over the crystal's)", "nearest atoms", "binding (eV)"], "rows": [[0.2, 0.2, 3.5, "2 P + 2 Ga at 2.36–2.84 Å", 0.7], [0.0, -1.1, 3.8, "3 P + 3 Ga at 2.27–2.67 Å", 0.6], [-1.0, -1.1, 2.9, "3 P + 4 Ga at 2.32–2.74 Å", 0.39], [-0.6, 1.2, 1.0, "2 P + 4 Ga at 2.23–2.75 Å", 0.0], [-1.7, -2.6, 4.0, "4 P + 1 Ga at 2.28–2.59 Å", -0.72], [-1.6, -2.5, 4.0, "4 P + 1 Ga at 2.30–2.48 Å", -0.95]]}, "structures_in_r²SCAN": {"about": "Of the main states. Atoms are given in Å from the guest, with z along the line, and at the core y normal to {111}. The crystal's nearest neighbours are 2.36 Å apart. An interstitial's clean site is the six nearest atoms of the clean cell. A Löwdin charge depends on its basis, and suits only a comparison of the two places.", "clean_core": {"period_ang": 7.71, "in_7.71_ang_of_line": {"rings_of_3_4_5_or_7_atoms": {"5": 3}, "atoms_without_their_four_usual_neighbours": {"Ga bonded to 1 Ga and 3 P": 2}}, "shortest_and_longest_bonds_ang": {"Ga–P": [2.32, 2.46], "Ga–Ga": [2.48, 2.48]}, "least_and_greatest_bond_angle_deg": [88, 128]}, "at_the_core": {"ang_from_the_core's_middle": 0.3, "side": "level with its middle", "clean_site's_Voronoi_volume_percent_over_the_crystal's": 3.5, "electron's_potential_energy_at_the_clean_site_over_the_far_atoms'_eV": 0.41, "nearest_atoms": "2 P + 2 Ga at 2.36–2.84 Å", "host_atoms_that_moved_over_0.3_bonds": 0, "Lowdin_charge_e": 0.74, "moment_added_to_the_cell_muB": 0.0, "charge_correction_eV": 0.07, "atoms": ["Cu 0.00 0.00 0.00", "P 1.70 -0.48 1.56", "P -1.91 -0.46 -1.34", "Ga 0.02 0.57 -2.58", "Ga -0.20 0.55 2.77", "P 2.04 -0.53 -2.20", "Ga 3.06 0.33 -0.24", "Ga -3.25 0.32 0.47", "P -0.06 2.79 -1.79", "P -2.23 -0.51 2.42", "P -0.13 2.80 2.10", "Ga 1.61 -2.85 1.28", "Ga -1.82 -2.83 -1.09", "Ga -1.19 3.50 0.17", "P -0.65 -3.59 0.91", "P 3.18 2.69 -0.04", "Ga 1.67 -2.86 -2.57"]}, "in_the_perfect_crystal": {"nearest_atoms": "4 P + 6 Ga at 2.39–2.79 Å", "host_atoms_that_moved_over_0.3_bonds": 0, "Lowdin_charge_e": 0.88, "moment_added_to_the_cell_muB": 0.0, "charge_correction_eV": 0.06, "atoms": ["Cu 0.00 0.00 0.00", "P 0.00 -2.39 0.00", "P 2.26 0.80 0.00", "P -1.13 0.80 -1.95", "P -1.13 0.80 1.95", "Ga 2.28 -1.61 0.00", "Ga -1.14 -1.61 -1.97", "Ga 1.14 1.61 -1.97", "Ga -1.14 -1.61 1.97", "Ga 1.14 1.61 1.97", "Ga -2.28 1.61 0.00"]}}, "run_times": ["r²SCAN relaxation of the host alone in the dipole's cell, with a search for lower electronic states, in our DFT code (576 atoms): 46 s on one H200.", "a search of a defect's sites and shapes, with the learned potential PET-MAD, 2 runs (576 atoms): 351 to 493 s each on 16 vCPUs (AMD EPYC).", "r²SCAN relaxation of the defect in the dipole's cell, with a search for lower electronic states, in our DFT code, 29 runs (577 atoms): 60 to 137 s each on one H100.", "relaxations with a learned potential, and not DFT, 16 runs (577 atoms): 4 to 25 s each on one shared H100.", "r²SCAN relaxation of the host after the guest has left, in the dipole's cell, with a search for lower electronic states, in our DFT code, 5 runs (576 atoms): 42 to 71 s each on one H100.", "HSE06 single point of the defect in the dipole's cell, with a search for lower electronic states, in our DFT code, 3 runs (577 atoms): 110 to 113 s each on one H100.", "HSE06 single point of the host alone in the dipole's cell, with a search for lower electronic states, in our DFT code (576 atoms): 86 s on one H100.", "r²SCAN relaxation of carriers that the clean core traps, in the dipole's cell, with a search for lower electronic states, in our DFT code, 2 runs (576 atoms): 43 to 76 s each on one H100.", "HSE06 single point of carriers that the clean core traps, in the dipole's cell, with a search for lower electronic states, in our DFT code (576 atoms): 87 s on one H100.", "dielectric-dependent r²SCAN hybrid single point of the defect in the dipole's cell, with a search for lower electronic states, in our DFT code (577 atoms): 137 s on one H100.", "dielectric-dependent r²SCAN hybrid single point of the host alone in the dipole's cell, with a search for lower electronic states, in our DFT code (576 atoms): 116 s on one H200.", "r²SCAN relaxation of the host alone in the perfect supercell, with a search for lower electronic states, in our DFT code (576 atoms): 35 s on one H200.", "r²SCAN relaxation of the defect in the perfect supercell, with a search for lower electronic states, in our DFT code, 14 runs (577 atoms): 55 to 110 s each on one H100.", "HSE06 single point of the defect in the perfect supercell, with a search for lower electronic states, in our DFT code, 3 runs (577 atoms): 108 to 146 s each on one H100.", "HSE06 single point of the host alone in the perfect supercell, with a search for lower electronic states, in our DFT code (576 atoms): 79 s on one H200.", "dielectric-dependent r²SCAN hybrid single point of the defect in the perfect supercell, with a search for lower electronic states, in our DFT code (577 atoms): 135 s on one H100.", "dielectric-dependent r²SCAN hybrid single point of the host alone in the perfect supercell, with a search for lower electronic states, in our DFT code (576 atoms): 112 s on one H200."]}